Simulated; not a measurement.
{"formula": "ZrNbNiSi2", "space_group": "C2/m", "property": "electric field gradients and quadrupole couplings", "method": {"name": "r²SCAN", "program": "our DFT code", "known_error": "In our tests on 74 crystals, 83 quadrupole couplings of various elements lay typically 10% from the measured ones, and within 25% four times in five, though small ones can be far off."}, "notes": ["The gradients are for atoms at rest. Vzz is the tensor's principal value of largest size. A coupling is the size of eQVzz/h, for the isotope's tabulated quadrupole moment Q (Stone, IAEA, INDC(NDS)-0833, 2021). A site's number counts its element's sites in the structure's order.", "The gradient at Ni is less sure than the known error says. In our repeats of gradients over 0.3 × 10²¹ V/m² that passed our other checks, our DFT code's and VASP's sizes differed by over a quarter at 17 of 48 sites of Ni and 12 of 44 of Ir, against 4% of all others."], "caution": "Some of these results are doubtful; see the notes after them.", "structure": {"cell": {"a": 9.91, "b": 3.688, "c": 9.301, "beta": 117.66}, "sites": [["Zr", "4i", 0.1967, 0, 0.1094], ["Nb", "4i", 0.0121, 0, 0.6748], ["Ni", "4i", 0.2846, 0, 0.6416], ["Si", "4i", 0.361, 0, 0.4409], ["Si", "4i", 0.4839, 0, 0.1217]], "relaxed_in": "r²SCAN", "starting_structure": "a calculated one from the Open Quantum Materials Database"}, "values": {"sites": {"Zr": {"Vzz_1e21_V_per_m2": -0.84, "asymmetry": 0.35, "isotope": "91Zr", "quadrupole_coupling_size_MHz": 3.57, "highest_NQR_line_MHz": 1.05}, "Nb": {"Vzz_1e21_V_per_m2": 3.98, "asymmetry": 0.99, "isotope": "93Nb", "quadrupole_coupling_size_MHz": 30.8, "highest_NQR_line_MHz": 4.69}, "Ni": {"Vzz_1e21_V_per_m2": 2.48, "asymmetry": 0.29, "isotope": "61Ni", "quadrupole_coupling_size_MHz": 9.72, "highest_NQR_line_MHz": 4.93}, "Si1": {"Vzz_1e21_V_per_m2": 2.76, "asymmetry": 0.23}, "Si2": {"Vzz_1e21_V_per_m2": 2.2, "asymmetry": 0.11}}}, "ground_state": {"method": "r²SCAN", "program": "our DFT code", "energy_above_hull_meV_per_atom": 43, "magnetic_order": "none"}, "notes_on_the_results": {"notes": ["By Löwdin's projections, Nb's d orbitals hold 4.46 electrons, and dxy + dx²−y² − (dxz + dyz)/2 − dz² is +0.08, with z along the axis of Vzz. These counts move charge from anions to cations, so they compare only between sites with like neighbours, and to about 0.03 electron. A positive imbalance makes Vzz more positive, but uneven p orbitals, which aren't counted, often outweigh it.", "At Zr, Ni, Si1 and Si2, a coarser mesh of k-points may change the gradient by up to a quarter, or by 0.04 × 10²¹ V/m² where it is small.", "Where the asymmetry is near 1, Vzz's sign and axis say little."]}, "run_times": {"this_property": ["Our DFT code, r²SCAN single point with electric field gradients, 2 runs (10 atoms): 21 s (1,512 k-points) and 35 s (3,024 k-points) on 16 vCPUs (AMD EPYC).", "Our DFT code, r²SCAN single point (10 atoms, 588 k-points): 14 s on 16 vCPUs (AMD EPYC).", "Together these used 19 vCPU-minutes."]}}